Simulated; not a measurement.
{"material": "PbHfO₃/Ba₀.₅Pb₀.₅SnO₃ on SrZr₀.₅Sn₀.₅O₃(001)", "family": "junctions of perovskite oxides", "design": {"substrate": "SrZr0.5Sn0.5O3", "face": "001", "first": "PbHfO3", "second": "Ba0.5Pb0.5SnO3"}, "junction": "PbHfO₃/Ba₀.₅Pb₀.₅SnO₃ on SrZr₀.₅Sn₀.₅O₃(001)", "structure": "perovskite", "substrate": "SrZr₀.₅Sn₀.₅O₃", "face": "(001)", "method": {"program": "dft", "version": "0.2.0 for most permittivities and relaxations of superlattices", "settings": "PAW at 520 eV. Each layer is relaxed in r²SCAN as a strained bulk crystal. Its band edges are those of a dielectric-dependent hybrid, which is PBE0 with its share of exact exchange set once to the inverse of the layer's electronic permittivity in r²SCAN. r²SCAN adds the shifts from a finer k-mesh and from spin–orbit coupling. The potentials at the atoms of an r²SCAN superlattice line up the two layers, whose middles are held while the interfaces relax, and the barriers are the mean of its two interfaces'."}, "check_against_measurements": {"summary": "The barrier for holes was compared with five measured junctions (Schafranek et al., 2011; Treske et al., 2015; Baniecki et al., 2017; Kim et al., 2019; Hoffmann et al., 2026), which are too few for a verdict. Two of the five are photoemission values that their authors think 0.3 and 0.4 eV too small, and two more junctions were left out since laboratories disagree. Its mean error was 0.58 eV in a value, more than the measured values' mean size of 0.34 eV, and 0.43 eV in a change between two junctions, which beats predicting no change (0.73 eV) only through one of the five. Two barriers calculated as 1.1 eV were measured as 0.16 and 0.30 eV, and one calculated as −0.54 eV as 0.15 eV. HSE06, which hadn't been chosen beforehand, did better on the same five, with 0.37 eV in a value and 0.16 eV in a change. The barrier for electrons did worse than predicting no change, with a mean error of 1.2 eV on six junctions, whose values were derived from valence offsets and gaps, or from tunnelling fits that their authors call underestimates (Kim et al., 2017 and 2019; Cho et al., 2021). Alloys and the gaps are unchecked.", "properties": {"barrier for holes": {"bar": "missed, with too few cases, an error in a change of 0.43 eV, against a bar of 0.35 and 0.73 for predicting no change, and an error in a value of 0.58 eV, against a bar of 0.17", "least_change_taken_as_resolved": "0.75 eV"}}, "failed": {"barrier for electrons": "an error in a change of 0.83 eV, against a bar of 0.13 and 0.27 for predicting no change"}}, "warnings": "An alloy is one small ordered cell, the interfaces are undoped, and the atoms don't vibrate. Whether a layer could be grown, or would relax its strain, separate or take another structure, is untested. Each bulk layer keeps a centre of inversion, so a ferroelectric is calculated unpolarised. The superlattice's free planes can polarise. In five junctions with a titanate, barring their moves in the plane changed the r²SCAN line-up by up to 0.05 eV. Relaxed in the DFT code's r²SCAN, eleven alloys' lattice constants lay from 0.1% below to 0.8% above the interpolated ones, so an alloy's strains can be out by that much. Two B cations in equal amounts are in rock-salt order, whose gap may be far from a random alloy's. The layers share an AO plane at one interface and a BO₂ plane at the other, and the barriers are the mean of the two. Those planes leave no charge even where the cations' valences differ, so any electron gas is left out.", "definitions": "The barrier for electrons is the second layer's conduction edge less the first's, and that for holes is the first's valence edge less the second's. Of the four methods, the last is the result, and the only one that the check against measurements speaks of. The substrate only sets the lattice in the plane. Strain is positive under tension, against a lattice that in an alloy is interpolated linearly between calculated ones.", "barriers_from_the_first_layer_into_the_second_eV": {"r²SCAN": {"electrons": -1.722, "holes": 0.525}, "HSE06": {"electrons": -1.749, "holes": 0.669}, "dielectric-dependent hybrid": {"electrons": -1.69, "holes": 0.804}, "that hybrid with spin–orbit coupling": {"electrons": -1.313, "holes": 0.803}}, "calculated_alignment": "staggered (type II)", "layers": [{"material": "PbHfO₃", "is_an_ordered_model_of_an_alloy": false, "strains_along_the_cell_vectors_in_the_plane_percent": [-0.79, -0.79], "principal_strains_in_the_plane_percent": [-0.79, -0.79], "strain_along_the_growth_percent": 0.65, "mean_bonds_A": {"Hf–O": 2.084}, "mean_B_O_B_angles_degrees": {"in the plane": 158.1, "across the plane": 160.6}, "electronic_permittivity_r2scan": 5.78, "share_of_exact_exchange": 0.173, "orbitals_of_the_edges_r2scan": {"valence": {"O 2p": 0.761, "Pb 6s": 0.231}, "conduction": {"O 2s": 0.153, "O 2p": 0.087, "Hf 5s": 0.009, "Hf 6s": 0.008, "Hf 5d": 0.049, "Pb 6p": 0.692}}, "gap_eV": {"r²SCAN": 3.223, "HSE06": 3.794, "dielectric-dependent hybrid": 3.941, "that hybrid with spin–orbit coupling": 3.563}, "structure_before_relaxing_A": {"symbols": ["O", "O", "O", "O", "O", "O", "O", "O", "O", "O", "O", "O", "Hf", "Hf", "Hf", "Hf", "Pb", "Pb", "Pb", "Pb"], "cell": [[5.768, 0.0, 0.0], [0.0, 5.768, 0.0], [0.0, 0.0, 8.26128]], "positions": [[1.2978, 1.5862, -0.206538], [4.1818, 1.2978, 0.206538], [1.5862, 4.4702, -0.206538], [4.4702, 4.1818, 0.206538], [0.288392, 0.0, 2.06532], [2.595608, 2.884, 2.06532], [1.2978, 1.5862, 4.337178], [4.1818, 1.2978, 3.924102], [1.5862, 4.4702, 4.337178], [4.4702, 4.1818, 3.924102], [-0.288392, 0.0, 6.19596], [3.172392, 2.884, 6.19596], [0.0, 0.0, 0.0], [2.884, 2.884, 0.0], [0.0, 0.0, 4.13064], [2.884, 2.884, 4.13064], [2.884, 0.0, 2.06532], [0.0, 2.884, 2.06532], [2.884, 0.0, 6.19596], [0.0, 2.884, 6.19596]]}, "structure_after_relaxing_A": {"symbols": ["O", "O", "O", "O", "O", "O", "O", "O", "O", "O", "O", "O", "Hf", "Hf", "Hf", "Hf", "Pb", "Pb", "Pb", "Pb"], "cell": [[5.768, 0.0, 0.0], [0.0, 5.768, 0.0], [0.0, 0.0, 8.275128]], "positions": [[1.229347, 1.65328, 8.018666], [4.113347, 1.23072, 0.256462], [1.654653, 4.53728, 8.018666], [4.538653, 4.11472, 0.256462], [0.350895, 0.040565, 2.068782], [2.533105, 2.924565, 2.068782], [1.229347, 1.65328, 4.394026], [4.113347, 1.23072, 3.881102], [1.654653, 4.53728, 4.394026], [4.538653, 4.11472, 3.881102], [5.417105, -0.040565, 6.206346], [3.234895, 2.843435, 6.206346], [0.0, -0.0, -0.0], [2.884, 2.884, -0.0], [0.0, 0.0, 4.137564], [2.884, 2.884, 4.137564], [2.89638, -0.076743, 2.068782], [-0.01238, 2.807257, 2.068782], [2.87162, 0.076743, 6.206346], [0.01238, 2.960743, 6.206346]]}}, {"material": "Ba₀.₅Pb₀.₅SnO₃", "is_an_ordered_model_of_an_alloy": true, "strains_along_the_cell_vectors_in_the_plane_percent": [-0.57, -0.57], "principal_strains_in_the_plane_percent": [-0.57, -0.57], "strain_along_the_growth_percent": 0.86, "mean_bonds_A": {"Sn–O": 2.061}, "mean_B_O_B_angles_degrees": {"in the plane": 168.6, "across the plane": 166.5}, "electronic_permittivity_r2scan": 4.86, "share_of_exact_exchange": 0.206, "orbitals_of_the_edges_r2scan": {"valence": {"O 2p": 0.826, "Pb 6s": 0.158, "Pb 6p": 0.007}, "conduction": {"O 2s": 0.172, "O 2p": 0.177, "Sn 5s": 0.609, "Ba 6s": 0.011, "Pb 6s": 0.027}}, "gap_eV": {"r²SCAN": 2.026, "HSE06": 2.713, "dielectric-dependent hybrid": 3.055, "that hybrid with spin–orbit coupling": 3.053}, "structure_before_relaxing_A": {"symbols": ["O", "O", "O", "O", "O", "O", "O", "O", "O", "O", "O", "O", "Sn", "Sn", "Sn", "Sn", "Ba", "Pb", "Ba", "Pb"], "cell": [[5.768, 0.0, 0.0], [0.0, 5.768, 0.0], [0.0, 0.0, 8.231127]], "positions": [[1.2978, 1.5862, -0.2058], [4.1818, 1.2978, 0.2058], [1.5862, 4.4702, -0.2058], [4.4702, 4.1818, 0.2058], [0.28837, 0.0, 2.057782], [2.59563, 2.884, 2.057782], [1.2978, 1.5862, 4.321363], [4.1818, 1.2978, 3.909764], [1.5862, 4.4702, 4.321363], [4.4702, 4.1818, 3.909764], [-0.28837, 0.0, 6.173345], [3.17237, 2.884, 6.173345], [0.0, 0.0, 0.0], [2.884, 2.884, 0.0], [0.0, 0.0, 4.115563], [2.884, 2.884, 4.115563], [2.884, 0.0, 2.057782], [0.0, 2.884, 2.057782], [2.884, 0.0, 6.173345], [0.0, 2.884, 6.173345]]}, "structure_after_relaxing_A": {"symbols": ["O", "O", "O", "O", "O", "O", "O", "O", "O", "O", "O", "O", "Sn", "Sn", "Sn", "Sn", "Ba", "Pb", "Ba", "Pb"], "cell": [[5.768, 0.0, 0.0], [0.0, 5.768, 0.0], [0.0, 0.0, 8.273756]], "positions": [[1.317334, 1.566675, 8.115525], [4.205767, 1.321767, 0.00061], [1.562233, 4.446233, 8.273146], [4.450666, 4.201325, 0.158231], [0.105027, 0.220672, 2.068439], [2.662711, 2.779607, 2.068439], [1.317334, 1.566675, 4.29511], [4.205767, 1.321767, 4.136268], [1.562233, 4.446233, 4.137489], [4.450666, 4.201325, 3.978647], [5.662973, -0.220672, 6.205317], [3.105289, 2.988393, 6.205317], [-0.0, 0.0, 0.0], [2.884, 2.884, 0.0], [-0.0, 0.0, 4.136878], [2.884, 2.884, 4.136878], [2.920212, -0.036402, 2.068439], [0.131055, 2.752395, 2.068439], [2.847788, 0.036402, 6.205317], [-0.131055, 3.015605, 6.205317]]}}], "superlattice": {"thicknesses_A": {"Ba₀.₅Pb₀.₅SnO₃": 22.8, "PbHfO₃": 26.9}, "atoms_held": [1, 3, 6, 8, 11, 14, 17, 20, 23, 26, 29, 31, 34, 36, 39, 42, 45, 48, 51, 53, 56, 59, 63, 66, 70, 73, 76, 79, 82, 85, 89, 92, 95, 98, 102, 105, 108, 111, 115, 118], "structure_before_relaxing_A": {"symbols": ["O", "O", "O", "O", "O", "O", "O", "O", "O", "O", "O", "O", "O", "O", "O", "O", "O", "O", "O", "O", "O", "O", "O", "O", "O", "O", "O", "O", "O", "O", "O", "O", "O", "Sn", "Sn", "Sn", "Sn", "Sn", "Sn", "Sn", "Sn", "Sn", "Sn", "Sn", "Ba", "Ba", "Ba", "Pb", "Pb", "Pb", "Ba", "Ba", "Pb", "Pb", "Pb", "O", "O", "O", "O", "O", "O", "O", "O", "O", "O", "O", "O", "O", "O", "O", "O", "O", "O", "O", "O", "O", "O", "O", "O", "O", "O", "O", "O", "O", "O", "O", "O", "O", "O", "O", "O", "O", "O", "O", "Hf", "Hf", "Hf", "Hf", "Hf", "Hf", "Hf", "Hf", "Hf", "Hf", "Hf", "Hf", "Hf", "Pb", "Pb", "Pb", "Pb", "Pb", "Pb", "Pb", "Pb", "Pb", "Pb", "Pb", "Pb", "Pb"], "cell": [[5.768, 0.0, 0.0], [0.0, 5.768, 0.0], [0.0, 0.0, 49.646995]], "positions": [[1.317334, 1.566675, 49.488764], [1.317334, 1.566675, 8.115525], [1.317334, 1.566675, 16.389281], [4.205767, 1.321767, 8.274366], [4.205767, 1.321767, 16.548122], [1.562233, 4.446233, 49.646385], [1.562233, 4.446233, 8.273146], [1.562233, 4.446233, 16.546902], [4.450666, 4.201325, 8.431987], [4.450666, 4.201325, 16.705743], [0.105027, 0.220672, 2.068439], [0.105027, 0.220672, 10.342195], [0.105027, 0.220672, 18.615951], [2.662711, 2.779607, 2.068439], [2.662711, 2.779607, 10.342195], [2.662711, 2.779607, 18.615951], [1.317334, 1.566675, 4.29511], [1.317334, 1.566675, 12.568866], [1.317334, 1.566675, 20.842622], [4.205767, 1.321767, 4.136268], [4.205767, 1.321767, 12.410024], [4.205767, 1.321767, 20.68378], [1.562233, 4.446233, 4.137489], [1.562233, 4.446233, 12.411245], [1.562233, 4.446233, 20.685001], [4.450666, 4.201325, 3.978647], [4.450666, 4.201325, 12.252403], [4.450666, 4.201325, 20.526159], [5.662973, 5.547328, 6.205317], [5.662973, 5.547328, 14.479073], [3.105289, 2.988393, 6.205317], [3.105289, 2.988393, 14.479073], [3.105289, 2.988393, 22.752829], [-0.0, -0.0, -0.0], [-0.0, -0.0, 8.273756], [-0.0, -0.0, 16.547512], [2.884, 2.884, 8.273756], [2.884, 2.884, 16.547512], [-0.0, -0.0, 4.136878], [-0.0, -0.0, 12.410634], [-0.0, -0.0, 20.68439], [2.884, 2.884, 4.136878], [2.884, 2.884, 12.410634], [2.884, 2.884, 20.68439], [2.920212, 5.731598, 2.068439], [2.920212, 5.731598, 10.342195], [2.920212, 5.731598, 18.615951], [0.131055, 2.752395, 2.068439], [0.131055, 2.752395, 10.342195], [0.131055, 2.752395, 18.615951], [2.847788, 0.036402, 6.205317], [2.847788, 0.036402, 14.479073], [5.636945, 3.015605, 6.205317], [5.636945, 3.015605, 14.479073], [5.636945, 3.015605, 22.752829], [1.229347, 1.65328, 24.565149], [1.229347, 1.65328, 32.840277], [1.229347, 1.65328, 41.115405], [4.113347, 1.23072, 25.078073], [4.113347, 1.23072, 33.353201], [4.113347, 1.23072, 41.628329], [4.113347, 1.23072, 0.256462], [1.654653, 4.53728, 24.565149], [1.654653, 4.53728, 32.840277], [1.654653, 4.53728, 41.115405], [4.538653, 4.11472, 25.078073], [4.538653, 4.11472, 33.353201], [4.538653, 4.11472, 41.628329], [4.538653, 4.11472, 0.256462], [0.350895, 0.040565, 26.890393], [0.350895, 0.040565, 35.165521], [0.350895, 0.040565, 43.440649], [2.533105, 2.924565, 26.890393], [2.533105, 2.924565, 35.165521], [2.533105, 2.924565, 43.440649], [1.229347, 1.65328, 29.215637], [1.229347, 1.65328, 37.490765], [1.229347, 1.65328, 45.765893], [4.113347, 1.23072, 28.702713], [4.113347, 1.23072, 36.977841], [4.113347, 1.23072, 45.252969], [1.654653, 4.53728, 29.215637], [1.654653, 4.53728, 37.490765], [1.654653, 4.53728, 45.765893], [4.538653, 4.11472, 28.702713], [4.538653, 4.11472, 36.977841], [4.538653, 4.11472, 45.252969], [5.417105, 5.727435, 22.752829], [5.417105, 5.727435, 31.027957], [5.417105, 5.727435, 39.303085], [5.417105, 5.727435, 47.578213], [3.234895, 2.843435, 31.027957], [3.234895, 2.843435, 39.303085], [3.234895, 2.843435, 47.578213], [-0.0, -0.0, 24.821611], [-0.0, -0.0, 33.096739], [-0.0, -0.0, 41.371867], [2.884, 2.884, 24.821611], [2.884, 2.884, 33.096739], [2.884, 2.884, 41.371867], [2.884, 2.884, 0.0], [-0.0, -0.0, 28.959175], [-0.0, -0.0, 37.234303], [-0.0, -0.0, 45.509431], [2.884, 2.884, 28.959175], [2.884, 2.884, 37.234303], [2.884, 2.884, 45.509431], [2.89638, 5.691257, 26.890393], [2.89638, 5.691257, 35.165521], [2.89638, 5.691257, 43.440649], [5.75562, 2.807257, 26.890393], [5.75562, 2.807257, 35.165521], [5.75562, 2.807257, 43.440649], [2.87162, 0.076743, 22.752829], [2.87162, 0.076743, 31.027957], [2.87162, 0.076743, 39.303085], [2.87162, 0.076743, 47.578213], [0.01238, 2.960743, 31.027957], [0.01238, 2.960743, 39.303085], [0.01238, 2.960743, 47.578213]]}, "structure_after_relaxing_A": {"symbols": ["O", "O", "O", "O", "O", "O", "O", "O", "O", "O", "O", "O", "O", "O", "O", "O", "O", "O", "O", "O", "O", "O", "O", "O", "O", "O", "O", "O", "O", "O", "O", "O", "O", "Sn", "Sn", "Sn", "Sn", "Sn", "Sn", "Sn", "Sn", "Sn", "Sn", "Sn", "Ba", "Ba", "Ba", "Pb", "Pb", "Pb", "Ba", "Ba", "Pb", "Pb", "Pb", "O", "O", "O", "O", "O", "O", "O", "O", "O", "O", "O", "O", "O", "O", "O", "O", "O", "O", "O", "O", "O", "O", "O", "O", "O", "O", "O", "O", "O", "O", "O", "O", "O", "O", "O", "O", "O", "O", "O", "Hf", "Hf", "Hf", "Hf", "Hf", "Hf", "Hf", "Hf", "Hf", "Hf", "Hf", "Hf", "Hf", "Pb", "Pb", "Pb", "Pb", "Pb", "Pb", "Pb", "Pb", "Pb", "Pb", "Pb", "Pb", "Pb"], "cell": [[5.768, 0.0, 0.0], [0.0, 5.768, 0.0], [0.0, 0.0, 49.646995]], "positions": [[1.30268, 1.57124, 49.465203], [1.317334, 1.566675, 8.115525], [1.340875, 1.539205, 16.372876], [4.205767, 1.321767, 8.274366], [4.225972, 1.343218, 16.577888], [1.573998, 4.475431, 49.517999], [1.562233, 4.446233, 8.273146], [1.541918, 4.426364, 16.524592], [4.450666, 4.201325, 8.431987], [4.426047, 4.221788, 16.708466], [0.14649, 0.215769, 2.076433], [0.105027, 0.220672, 10.342195], [0.14152, 0.20157, 18.623735], [2.65842, 2.805922, 2.082584], [2.662711, 2.779607, 10.342195], [2.627176, 2.806516, 18.625101], [1.297741, 1.580192, 4.317715], [1.317334, 1.566675, 12.568866], [1.240485, 1.654589, 20.854253], [4.201622, 1.318146, 4.103254], [4.205767, 1.321767, 12.410024], [4.159322, 1.284319, 20.649243], [1.573347, 4.460343, 4.165713], [1.562233, 4.446233, 12.411245], [1.639349, 4.530105, 20.815548], [4.462094, 4.18731, 3.976088], [4.450666, 4.201325, 12.252403], [4.513644, 4.150338, 20.430479], [5.650576, 5.553762, 6.207855], [5.662973, 5.547328, 14.479073], [3.11169, 2.980961, 6.205659], [3.105289, 2.988393, 14.479073], [3.144458, 3.078516, 22.729066], [-0.005691, -0.004537, -0.0176], [0.0, 0.0, 8.273756], [0.002134, -0.003089, 16.549577], [2.884, 2.884, 8.273756], [2.875302, 2.883806, 16.549665], [0.002357, -0.005043, 4.138962], [0.0, 0.0, 12.410634], [-0.008881, 0.000434, 20.694627], [2.87326, 2.884117, 4.138851], [2.884, 2.884, 12.410634], [2.900111, 2.880618, 20.689345], [2.918976, 5.722645, 2.063198], [2.920212, 5.731598, 10.342195], [2.918592, 5.724698, 18.614047], [0.083328, 2.726196, 2.123274], [0.131055, 2.752395, 10.342195], [0.093111, 2.743293, 18.596903], [2.848867, 0.039229, 6.207141], [2.847788, 0.036402, 14.479073], [5.639812, 3.014548, 6.212699], [5.636945, 3.015605, 14.479073], [5.718625, 2.942854, 22.679109], [1.203466, 1.690885, 24.576568], [1.229347, 1.65328, 32.840277], [1.238285, 1.650261, 41.116713], [4.115275, 1.236796, 24.969996], [4.113347, 1.23072, 33.353201], [4.127715, 1.242307, 41.612341], [4.226311, 1.333183, 0.047947], [1.714625, 4.599637, 24.662544], [1.654653, 4.53728, 32.840277], [1.666478, 4.545424, 41.129829], [4.558122, 4.104588, 25.046347], [4.538653, 4.11472, 33.353201], [4.546834, 4.111348, 41.61973], [4.451642, 4.218635, 0.237871], [0.340732, 0.032712, 26.8769], [0.350895, 0.040565, 35.165521], [0.344362, 0.0202, 43.442962], [2.566875, 2.971487, 26.876073], [2.533105, 2.924565, 35.165521], [2.558432, 2.97541, 43.441714], [1.241421, 1.652229, 29.205612], [1.229347, 1.65328, 37.490765], [1.193937, 1.691436, 45.745968], [4.134054, 1.250265, 28.723347], [4.113347, 1.23072, 36.977841], [4.099163, 1.212199, 45.353296], [1.673254, 4.553407, 29.180434], [1.654653, 4.53728, 37.490765], [1.718237, 4.596078, 45.675335], [4.549245, 4.114154, 28.696426], [4.538653, 4.11472, 36.977841], [4.570991, 4.08509, 45.264401], [5.537803, 5.621741, 22.733591], [5.435629, 5.69961, 31.023281], [5.417105, 5.727435, 39.303085], [5.505357, 5.600627, 47.573982], [3.230809, 2.901065, 31.025435], [3.234895, 2.843435, 39.303085], [3.155701, 3.059923, 47.571889], [0.00383, 0.002628, 24.813417], [0.0, 0.0, 33.096739], [-0.008575, 0.005724, 41.368978], [2.865854, 2.858399, 24.814362], [2.884, 2.884, 33.096739], [2.889903, 2.871503, 41.363218], [2.903499, 2.869214, -0.008695], [-0.010124, 0.009815, 28.953784], [0.0, 0.0, 37.234303], [0.003379, -0.002, 45.508217], [2.889366, 2.86966, 28.960723], [2.884, 2.884, 37.234303], [2.870952, 2.851673, 45.505691], [2.837398, 5.601597, 26.859871], [2.89638, 5.691257, 35.165521], [2.84246, 5.59927, 43.454607], [5.734063, 2.830954, 26.870702], [5.75562, 2.807257, 35.165521], [5.743509, 2.829615, 43.442134], [2.870799, -0.105641, 22.735183], [2.855682, 0.02576, 31.013871], [2.87162, 0.076743, 39.303085], [2.882418, -0.118382, 47.579616], [0.001656, 2.969205, 31.020432], [0.01238, 2.960743, 39.303085], [-0.042079, 2.951399, 47.631075]]}}, "run_times": ["r²SCAN relaxation of a strained layer in the DFT code, 4 runs (20 atoms): 54 to 82 s each on 16 vCPUs (AMD EPYC, Intel Xeon).", "r²SCAN bands and permittivity of a strained layer in the DFT code, 2 runs (20 atoms): 90 to 178 s each on 16 vCPUs (AMD EPYC, Intel Xeon).", "r²SCAN, HSE06, dielectric-dependent hybrid and spin–orbit levels of a strained layer in the DFT code, 2 runs (20 atoms): 216 to 309 s each on 16 vCPUs (Intel Xeon).", "r²SCAN relaxation of the superlattice (120 atoms): 625 s on 16 vCPUs (Intel Xeon)."]}